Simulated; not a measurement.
{"material": "amorphous Sc₁O₁.₂₉N₀.₁₄ on monolayer MoS₂", "family": "amorphous insulators on monolayer channels", "design": {"channel": "MoS2", "host": "Sc", "guest": null, "share": 0.2, "nitrogen": 0.1}, "what": "one periodic stack of amorphous Sc₁O₁.₂₉N₀.₁₄ and monolayer MoS₂, with two interfaces", "formula": "Mo12Sc49H8N7O67S24", "method": "A stack is periodic, with one perfect trigonal prismatic sheet of 12 formula units between the two faces of a film of the insulator. The film was melted and quenched alone by the learned potential PET-MAD, with every mass set to 25 u, and four hydrogens on each face, which extra anions balance (two H₂O in an oxide). Restraints kept it within 21 Å, the anions apart, and each hydrogen on an anion near its face. That potential, with D3's dispersion, laid the sheet on the film and set the stack's height. Then r²SCAN+rVV10 relaxed its atoms for up to about eight steps at Γ, and r²SCAN at one other k-point lined up the sheet and the film's middle by the potentials at their atoms. The insulator's edges are medians over 6 cells of the glass alone, which PET-MAD quenched and r²SCAN relaxed. They are from PBE0 with 1/ε∞ of exact exchange, in one snapshot of PET-MAD's zero-point and 300 K vibrations. The sheet is cut from the 2H crystal, as r²SCAN+rVV10 relaxes that. Its edges are the free sheet's in HSE06, each moved as spin–orbit coupling moves r²SCAN's. The code is our DFT code, but for the crystal, the spin–orbit shifts and the glass's ε∞, which are VASP's.", "check_against_measurements": {"summary": "This method failed its check, against 20 barriers for holes by photoemission on MoS₂ and WS₂ of one or more layers. A change of insulator was 1.31 eV off (root mean square), where 0.5 was allowed and predicting no change gives 1.28. The values were 1.0 eV off, and the worst, one each of TiO₂ and ZnO, 2.5 eV. Three changes of channel on silica were 0.95 eV off, against 0.57. Six conduction edges by internal photoemission were from 0.4 eV too low to 1.4 eV too high. These figures are from before hydrogen was tethered to the anions in the melt. The channel's gap, which the barrier for electrons subtracts, is unchecked, as are the density, the permittivity and the bonds.", "properties": {}}, "caveats": ["The barriers rest on the dipoles of the film's faces, which the potential and the assumed amount of hydrogen set, and the standard errors leave that out. The potential feels no long-range field, and nothing keeps a film unpolarised. So a stack's barriers are for the film's middle, between faces whose own can differ by 2 eV. An insulator that is grown on a sheet may meet it quite differently, and its screening of the sheet's gap isn't included.", "A stack has a gap if r²SCAN gives it over 0.3 eV at its one k-point. The others are averaged in, and the mean is unsound if they are the majority.", "By our own rule, a cell is partly crystallised if its cations' strongest Bragg peak is over half a perfect crystal's. Glassy ones have 0.15 to 0.4 of it, and some lie between.", "The hybrid's gaps of these glasses can miss those of real films by about 2 eV either way. Silica's is 9.9 eV against a measured 8.9 (Afanas'ev and Stesmans, 2000).", "The quick quench leaves defects in some films, such as molecules of water, or silicon with under four anions."], "this_stack": {"electron_barrier_ev": 2.007, "hole_barrier_ev": 0.96, "r2scan_gap_at_one_k_point_ev": 2.041}, "mean_of_all_stacks": {"electron_barrier_ev": 2.758, "hole_barrier_ev": 0.209, "percent_with_a_gap": 100.0}, "partly_crystallised": false, "strongest_bragg_peak_of_the_cations": 0.223, "closest_pair_across_without_hydrogen": {"atoms": "S–O", "angstrom": 2.89}, "hydrogens_on_no_anion": 0, "oxygens_with_two_or_more_hydrogens": 0, "quench_ps": 14.7, "structure_from_learned_potential": {"lattice_angstrom": [[11.0, 0.0, 0.0], [-5.5, 9.526, 0.0], [0.0, 0.0, 25.183]], "sites_fractional": [["Mo", 0.1444, 0.6597, 0.0613], ["S", 0.8114, 0.3262, 0.9989], ["S", 0.8113, 0.327, 0.1224], ["Mo", 0.3115, 0.9926, 0.0611], ["S", 0.9793, 0.6609, 0.9992], ["S", 0.9774, 0.6597, 0.1227], ["Mo", 0.1423, 0.1583, 0.0591], ["S", 0.8127, 0.8275, 0.9991], ["S", 0.8112, 0.8266, 0.123], ["Mo", 0.309, 0.4924, 0.0596], ["S", 0.9757, 0.1593, 0.9985], ["S", 0.978, 0.1595, 0.1222], ["Mo", 0.4777, 0.8268, 0.061], ["S", 0.1417, 0.4932, 0.9992], ["S", 0.1444, 0.4922, 0.1227], ["Mo", 0.4778, 0.3267, 0.0595], ["S", 0.1449, 0.991, 0.9989], ["S", 0.1449, 0.9946, 0.1222], ["Mo", 0.6458, 0.6605, 0.0605], ["S", 0.3102, 0.3261, 0.9974], ["S", 0.3074, 0.3247, 0.1194], ["Mo", 0.8111, 0.9931, 0.0609], ["S", 0.4784, 0.6612, 0.9988], ["S", 0.4771, 0.6582, 0.122], ["Mo", 0.6456, 0.16, 0.0606], ["S", 0.3112, 0.8261, 0.9996], ["S", 0.3117, 0.8265, 0.1229], ["Mo", 0.8125, 0.4935, 0.0603], ["S", 0.4782, 0.1584, 0.9988], ["S", 0.4798, 0.1626, 0.1218], ["Mo", 0.9783, 0.8263, 0.0611], ["S", 0.6463, 0.4946, 0.9986], ["S", 0.6457, 0.4935, 0.1214], ["Mo", 0.9772, 0.3259, 0.0608], ["S", 0.6444, 0.9929, 0.9992], ["S", 0.6448, 0.9938, 0.1226], ["Sc", 0.9152, 0.7814, 0.338], ["O", 0.7514, 0.1708, 0.5228], ["N", 0.4432, 0.6428, 0.2747], ["Sc", 0.1439, 0.0304, 0.4173], ["Sc", 0.2442, 0.9499, 0.3195], ["Sc", 0.0856, 0.025, 0.7199], ["N", 0.4878, 0.3525, 0.3057], ["O", 0.31, 0.1092, 0.3667], ["Sc", 0.3138, 0.9767, 0.5189], ["Sc", 0.1209, 0.6536, 0.5371], ["Sc", 0.6406, 0.5731, 0.7865], ["O", 0.4574, 0.2919, 0.6708], ["O", 0.0932, 0.4506, 0.6819], ["Sc", 0.9857, 0.2421, 0.7206], ["Sc", 0.6275, 0.6799, 0.4386], ["Sc", 0.813, 0.3918, 0.7848], ["O", 0.2762, 0.4021, 0.3496], ["O", 0.1337, 0.9015, 0.4798], ["O", 0.6603, 0.9061, 0.6883], ["O", 0.703, 0.3093, 0.2765], ["O", 0.9103, 0.3139, 0.834], ["O", 0.0966, 0.8484, 0.3799], ["O", 0.136, 0.5284, 0.3826], ["Sc", 0.1002, 0.678, 0.4105], ["O", 0.4498, 0.3639, 0.2054], ["N", 0.6614, 0.3634, 0.4999], ["Sc", 0.0686, 0.318, 0.383], ["O", 0.0099, 0.5491, 0.7816], ["O", 0.1477, 0.3316, 0.7705], ["Sc", 0.3024, 0.1929, 0.62], ["N", 0.9349, 0.8837, 0.6667], ["Sc", 0.7531, 0.2078, 0.3297], ["N", 0.3694, 0.0233, 0.2463], ["O", 0.9437, 0.2488, 0.3187], ["Sc", 0.7124, 0.7896, 0.6361], ["O", 0.9674, 0.7186, 0.5634], ["Sc", 0.7529, 0.8626, 0.7509], ["O", 0.6836, 0.6704, 0.7005], ["Sc", 0.4595, 0.8743, 0.4176], ["O", 0.3007, 0.221, 0.457], ["O", 0.8775, 0.2214, 0.4313], ["Sc", 0.7772, 0.5003, 0.4373], ["O", 0.8185, 0.9198, 0.5684], ["N", 0.7243, 0.3963, 0.613], ["O", 0.3313, 0.8116, 0.6912], ["O", 0.1369, 0.3594, 0.4659], ["O", 0.6319, 0.386, 0.8096], ["O", 0.6606, 0.8828, 0.467], ["O", 0.4696, 0.544, 0.4916], ["Sc", 0.6711, 0.1835, 0.4465], ["Sc", 0.1301, 0.4659, 0.8201], ["Sc", 0.8281, 0.0128, 0.4146], ["O", 0.2336, 0.4993, 0.8832], ["O", 0.7612, 0.8148, 0.3761], ["O", 0.7608, 0.4891, 0.7205], ["Sc", 0.6954, 0.4601, 0.325], ["Sc", 0.4613, 0.344, 0.5039], ["Sc", 0.3989, 0.3235, 0.376], ["Sc", 0.1462, 0.2011, 0.5119], ["O", 0.0107, 0.6471, 0.6652], ["O", 0.8913, 0.599, 0.3704], ["O", 0.3149, 0.8099, 0.3553], ["Sc", 0.9532, 0.3335, 0.5066], ["Sc", 0.8962, 0.4331, 0.656], ["O", 0.7948, 0.9596, 0.2767], ["O", 0.5718, 0.0356, 0.6076], ["O", 0.4175, 0.1699, 0.5562], ["Sc", 0.9058, 0.707, 0.7205], ["Sc", 0.0936, 0.8411, 0.6251], ["O", 0.8187, 0.2788, 0.7232], ["O", 0.4614, 0.4443, 0.7508], ["O", 0.2839, 0.6074, 0.7664], ["O", 0.5867, 0.7311, 0.8005], ["O", 0.3182, 0.3413, 0.562], ["O", 0.2412, 0.0203, 0.6659], ["O", 0.1145, 0.0384, 0.5701], ["O", 0.5425, 0.781, 0.5833], ["O", 0.9836, 0.0311, 0.47], ["O", 0.0291, 0.2415, 0.5599], ["O", 0.8684, 0.1692, 0.6474], ["Sc", 0.3228, 0.9659, 0.7259], ["Sc", 0.6248, 0.4759, 0.6619], ["Sc", 0.4436, 0.5695, 0.5729], ["O", 0.9296, 0.0518, 0.753], ["O", 0.1629, 0.2448, 0.2464], ["O", 0.4857, 0.0192, 0.4742], ["O", 0.3505, 0.5242, 0.6441], ["Sc", 0.3186, 0.6195, 0.3416], ["Sc", 0.4887, 0.2735, 0.7523], ["O", 0.1352, 0.2041, 0.6672], ["Sc", 0.6623, 0.7705, 0.2972], ["Sc", 0.9958, 0.0896, 0.2908], ["O", 0.1152, 0.8374, 0.7426], ["O", 0.6414, 0.0358, 0.3823], ["Sc", 0.3702, 0.4158, 0.263], ["Sc", 0.2954, 0.5597, 0.4665], ["O", 0.283, 0.12, 0.7716], ["Sc", 0.411, 0.8354, 0.62], ["O", 0.7503, 0.6522, 0.2911], ["Sc", 0.9689, 0.0748, 0.6158], ["O", 0.9738, 0.5374, 0.4741], ["O", 0.447, 0.6802, 0.4045], ["Sc", 0.7766, 0.5439, 0.5533], ["Sc", 0.5145, 0.2533, 0.2412], ["Sc", 0.951, 0.8653, 0.517], ["O", 0.8318, 0.7479, 0.7862], ["O", 0.0002, 0.4629, 0.5779], ["O", 0.0607, 0.9372, 0.2903], ["Sc", 0.6235, 0.2238, 0.5671], ["O", 0.2635, 0.7308, 0.466], ["O", 0.2597, 0.5673, 0.5471], ["Sc", 0.6717, 0.9596, 0.5403], ["O", 0.6412, 0.593, 0.5935], ["O", 0.7117, 0.3206, 0.3858], ["N", 0.2548, 0.8343, 0.5778], ["O", 0.5269, 0.1126, 0.7313], ["O", 0.5948, 0.4907, 0.4038], ["Sc", 0.152, 0.6488, 0.7242], ["Sc", 0.6736, 0.0938, 0.6816], ["Sc", 0.1509, 0.4158, 0.6084], ["Sc", 0.304, 0.4681, 0.7235], ["O", 0.0245, 0.0981, 0.3726], ["O", 0.7896, 0.6768, 0.4811], ["H", 0.4322, 0.6843, 0.2399], ["H", 0.4184, 0.9695, 0.2347], ["H", 0.296, 0.0005, 0.2171], ["H", 0.1673, 0.2183, 0.2102], ["H", 0.3019, 0.5416, 0.9108], ["H", 0.2533, 0.1213, 0.8074], ["H", 0.8805, 0.2294, 0.8541], ["H", 0.4895, 0.7071, 0.7954]]}, "structure_after_r2scan": {"lattice_angstrom": [[11.0, 0.0, 0.0], [-5.5, 9.526, 0.0], [0.0, 0.0, 25.183]], "sites_fractional": [["Mo", 0.1092, 0.6803, 0.0527], ["S", 0.7768, 0.3478, 0.9903], ["S", 0.7757, 0.3476, 0.1145], ["Mo", 0.2766, 0.014, 0.0526], ["S", 0.9432, 0.6812, 0.9905], ["S", 0.9423, 0.6804, 0.1147], ["Mo", 0.11, 0.1814, 0.0522], ["S", 0.7769, 0.8477, 0.9906], ["S", 0.7764, 0.8474, 0.1148], ["Mo", 0.2753, 0.5138, 0.0521], ["S", 0.9428, 0.1812, 0.9905], ["S", 0.9434, 0.1809, 0.1146], ["Mo", 0.4432, 0.8478, 0.0525], ["S", 0.1085, 0.5139, 0.9906], ["S", 0.1096, 0.5139, 0.1148], ["Mo", 0.443, 0.348, 0.0524], ["S", 0.11, 0.014, 0.9906], ["S", 0.1102, 0.0149, 0.1147], ["Mo", 0.6103, 0.681, 0.0525], ["S", 0.2762, 0.3479, 0.99], ["S", 0.2762, 0.348, 0.114], ["Mo", 0.7765, 0.014, 0.0526], ["S", 0.4432, 0.6811, 0.9907], ["S", 0.4427, 0.6805, 0.1144], ["Mo", 0.6101, 0.1806, 0.0521], ["S", 0.276, 0.8471, 0.9906], ["S", 0.2763, 0.8471, 0.1146], ["Mo", 0.7761, 0.5144, 0.0523], ["S", 0.4429, 0.1807, 0.9904], ["S", 0.4444, 0.1815, 0.1139], ["Mo", 0.9431, 0.8476, 0.0527], ["S", 0.6097, 0.5146, 0.9901], ["S", 0.6096, 0.5144, 0.1142], ["Mo", 0.943, 0.3478, 0.0527], ["S", 0.61, 0.0138, 0.9904], ["S", 0.6099, 0.0144, 0.1146], ["Sc", 0.9172, 0.773, 0.3385], ["O", 0.7579, 0.1594, 0.5247], ["N", 0.4423, 0.633, 0.2772], ["Sc", 0.1465, 0.0218, 0.4187], ["Sc", 0.2445, 0.943, 0.3202], ["Sc", 0.1026, 0.0169, 0.7234], ["N", 0.4879, 0.3462, 0.3061], ["O", 0.3104, 0.1028, 0.3672], ["Sc", 0.3156, 0.9822, 0.5209], ["Sc", 0.1328, 0.6522, 0.5369], ["Sc", 0.649, 0.5719, 0.7916], ["O", 0.4688, 0.2924, 0.6757], ["O", 0.1074, 0.4437, 0.6829], ["Sc", 0.0017, 0.234, 0.7229], ["Sc", 0.6351, 0.6727, 0.4409], ["Sc", 0.829, 0.3883, 0.7868], ["O", 0.2774, 0.3944, 0.3523], ["O", 0.136, 0.8868, 0.4799], ["O", 0.6802, 0.8989, 0.6926], ["O", 0.7015, 0.3004, 0.2773], ["O", 0.9294, 0.3331, 0.8439], ["O", 0.0997, 0.8413, 0.3801], ["O", 0.1301, 0.5187, 0.3799], ["Sc", 0.1035, 0.671, 0.4114], ["O", 0.4347, 0.3458, 0.2051], ["N", 0.6687, 0.3516, 0.5007], ["Sc", 0.0689, 0.3118, 0.3849], ["O", 0.0242, 0.5493, 0.7796], ["O", 0.1579, 0.3329, 0.7746], ["Sc", 0.3151, 0.1925, 0.6239], ["N", 0.9476, 0.8754, 0.6712], ["Sc", 0.7501, 0.1954, 0.3306], ["N", 0.3793, 0.0167, 0.2478], ["O", 0.9412, 0.2356, 0.3212], ["Sc", 0.7277, 0.78, 0.6407], ["O", 0.9777, 0.7129, 0.5655], ["Sc", 0.7755, 0.8594, 0.754], ["O", 0.6972, 0.6566, 0.7049], ["Sc", 0.4607, 0.8656, 0.4199], ["O", 0.3077, 0.2075, 0.4609], ["O", 0.8831, 0.2144, 0.434], ["Sc", 0.7826, 0.4918, 0.4381], ["O", 0.8347, 0.9108, 0.5723], ["N", 0.7398, 0.3863, 0.6137], ["O", 0.3493, 0.8099, 0.6905], ["O", 0.1444, 0.3564, 0.4687], ["O", 0.6509, 0.3877, 0.81], ["O", 0.6693, 0.8751, 0.4708], ["O", 0.4801, 0.5353, 0.4946], ["Sc", 0.6741, 0.1754, 0.449], ["Sc", 0.1451, 0.4728, 0.8219], ["Sc", 0.8324, 0.0058, 0.417], ["O", 0.256, 0.5269, 0.8862], ["O", 0.7667, 0.8064, 0.3791], ["O", 0.787, 0.4773, 0.7178], ["Sc", 0.698, 0.4516, 0.3264], ["Sc", 0.4696, 0.3358, 0.5068], ["Sc", 0.4016, 0.3166, 0.3773], ["Sc", 0.1522, 0.1942, 0.5141], ["O", 0.029, 0.6433, 0.6657], ["O", 0.8943, 0.5915, 0.3714], ["O", 0.3184, 0.8031, 0.3581], ["Sc", 0.9578, 0.3257, 0.5098], ["Sc", 0.9094, 0.4271, 0.6599], ["O", 0.7929, 0.9467, 0.2811], ["O", 0.5852, 0.0271, 0.6108], ["O", 0.4303, 0.1711, 0.5608], ["Sc", 0.9235, 0.6959, 0.725], ["Sc", 0.1056, 0.8356, 0.6267], ["O", 0.8348, 0.2654, 0.7288], ["O", 0.4685, 0.4379, 0.7586], ["O", 0.2998, 0.6064, 0.768], ["O", 0.6024, 0.733, 0.8033], ["O", 0.3234, 0.3368, 0.5648], ["O", 0.2553, 0.0166, 0.6674], ["O", 0.1299, 0.0337, 0.571], ["O", 0.5602, 0.7752, 0.5874], ["O", 0.99, 0.0239, 0.4724], ["O", 0.0365, 0.2339, 0.5629], ["O", 0.8802, 0.1587, 0.6503], ["Sc", 0.341, 0.9633, 0.7261], ["Sc", 0.6438, 0.4675, 0.6636], ["Sc", 0.4607, 0.5647, 0.5764], ["O", 0.951, 0.0463, 0.7573], ["O", 0.1587, 0.2356, 0.248], ["O", 0.4835, 0.0144, 0.4745], ["O", 0.3648, 0.5172, 0.6469], ["Sc", 0.3186, 0.6107, 0.3444], ["Sc", 0.4995, 0.2694, 0.7567], ["O", 0.148, 0.1963, 0.6709], ["Sc", 0.6601, 0.7592, 0.3026], ["Sc", 0.9943, 0.0805, 0.293], ["O", 0.1339, 0.8327, 0.7441], ["O", 0.6459, 0.0259, 0.3851], ["Sc", 0.3656, 0.4058, 0.2646], ["Sc", 0.308, 0.553, 0.4709], ["O", 0.2977, 0.1098, 0.7754], ["Sc", 0.4198, 0.827, 0.6183], ["O", 0.75, 0.6438, 0.2933], ["Sc", 0.983, 0.068, 0.619], ["O", 0.9766, 0.5318, 0.476], ["O", 0.453, 0.6719, 0.4067], ["Sc", 0.7911, 0.5347, 0.5541], ["Sc", 0.5137, 0.2479, 0.2418], ["Sc", 0.9568, 0.8548, 0.5185], ["O", 0.8456, 0.7373, 0.7896], ["O", 0.0161, 0.4603, 0.5782], ["O", 0.0632, 0.9307, 0.2911], ["Sc", 0.6321, 0.2124, 0.5697], ["O", 0.2667, 0.7158, 0.4663], ["O", 0.2805, 0.5734, 0.5511], ["Sc", 0.6891, 0.9521, 0.5447], ["O", 0.6556, 0.5833, 0.596], ["O", 0.714, 0.3107, 0.3866], ["N", 0.266, 0.8352, 0.5775], ["O", 0.5424, 0.1124, 0.7332], ["O", 0.5992, 0.4827, 0.4046], ["Sc", 0.171, 0.6461, 0.7232], ["Sc", 0.6869, 0.0837, 0.6852], ["Sc", 0.1662, 0.4137, 0.6087], ["Sc", 0.317, 0.4626, 0.7261], ["O", 0.027, 0.0895, 0.3747], ["O", 0.7962, 0.6674, 0.4829], ["H", 0.4349, 0.6784, 0.2427], ["H", 0.4372, 0.9686, 0.2423], ["H", 0.3122, 0.9837, 0.2161], ["H", 0.1767, 0.2053, 0.2144], ["H", 0.3529, 0.592, 0.8933], ["H", 0.2653, 0.0956, 0.8116], ["H", 0.8997, 0.2537, 0.8669], ["H", 0.5071, 0.7124, 0.796]]}, "definitions": "The barrier for holes is the channel's valence edge less the insulator's, and that for electrons is the insulator's conduction edge less the channel's. By our own rule, the glass's valence edge passes over one filled level for every 20 anions, which in oxides usually puts it 0.2 to 0.7 eV under the highest, and with nitrogen can put it further. Its conduction edge passes over up to as many empty levels that are spread over fewer than ten atoms.", "run_times": ["r²SCAN and HSE06 on the channel in our DFT code, 2 runs (3 to 12 atoms): 8 to 30 s each on 16 vCPUs (AMD EPYC, Intel Xeon).", "melt, quench and vibrations of the glass with PET-MAD, 6 runs (107 atoms): 2,250 to 2,379 s each on 4 vCPUs (AMD EPYC).", "r²SCAN relaxation of the glass in our DFT code, 6 runs (107 atoms): 133 to 619 s each on 16 vCPUs (AMD EPYC, Intel Xeon).", "levels of the glass in our DFT code, once with HSE06 and twice with dielectric-dependent PBE0, 6 runs (107 atoms): 190 to 621 s each on 16 vCPUs (AMD EPYC, Intel Xeon).", "melt and quench of the film with PET-MAD, 16 runs (131 atoms): 972 to 2,315 s each on 4 vCPUs (AMD EPYC, Intel Xeon).", "relaxation of the sheet on the film with PET-MAD and D3, 16 runs (167 atoms): 292 to 710 s each on 4 vCPUs (AMD EPYC, Intel Xeon).", "r²SCAN+rVV10 relaxation of the stack in our DFT code, 16 runs (167 atoms): 60 to 296 s each on 16 vCPUs (AMD EPYC, Intel Xeon)."]}